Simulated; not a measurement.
{"formula": "AuBr2", "space_group": "P-1", "property": "refractive index and optical absorption", "method": {"name": "r²SCAN+rVV10 by independent particles, moved to HSE06's gap, without excitons, local fields, phonons or spin–orbit coupling", "program": "dft", "known_error": "In our tests on 54 crystals with direct gaps over 1.2 eV, it missed the refractive index measured below the gap by 3% on average, while Abbe numbers were about a quarter too high, and absorption near the edge was often only half the measured."}, "notes": ["Local fields would lower the index and the absorption most for light polarised perpendicular to its chains. If p, d or f levels of Au form a band edge, spin–orbit coupling mixes them, which can brighten a weak or forbidden transition, though not one that parity forbids.", "Coordinates of k are in the reciprocal axes of the conventional cell."], "caution": "The crystal's structure or ground state is in some doubt; see the notes after the results.", "structure": {"cell": {"a": 6.916, "b": 7.201, "c": 7.234, "alpha": 70.55, "beta": 92.26, "gamma": 92.49}, "sites": [["Au", "2i", 0.0034, 0.2314, 0.4814], ["Au", "2i", 0.2574, 0.8848, 0.942], ["Br", "2i", 0.1894, 0.5751, 0.2113], ["Br", "2i", 0.2249, 0.0741, 0.1641], ["Br", "2i", 0.2968, 0.6917, 0.7182], ["Br", "2i", 0.3151, 0.2003, 0.6571]], "relaxed_in": "r²SCAN+rVV10", "starting_structure": "a guess, made by putting other elements into another crystal's structure, and relaxing or resizing it with learned potentials"}, "values": {"refractive_index_at_long_wavelengths": 3.02, "electronic_permittivity": 9.54, "refractive_index_at_589_nm": 2.33, "refractive_index_at_589_nm_by_polarisation": {"at 46° from b": 1.36, "at 21° from a": 2.51, "at 27° from c": 3.1}, "birefringence_at_long_wavelengths": 1.608, "birefringence_at_589_nm": 1.738, "abbe_number": null, "onset_of_direct_absorption_at_1_per_μm_eV": 1.46, "onset_above_band_gap_eV": 0.32, "onset_of_direct_absorption_at_10_per_μm_eV": 1.5, "direct_absorption_at_589_nm_per_μm": 34, "efficiency_of_an_ideal_solar_cell_0.5_μm_thick_by_direct_absorption_percent": 23.5}, "ground_state": {"method": "r²SCAN+rVV10", "program": "dft", "energy_above_hull_meV_per_atom": 2, "magnetic_order": "none"}, "notes_on_the_results": {"notes": ["Every transition is moved up by 0.46 eV, which makes the least direct gap 1.46 eV, as in HSE06. The band gap in HSE06 is 1.14 eV, and without phonons nothing is absorbed between the two.", "The transition across r²SCAN+rVV10's least direct gap, at a point near k = (0.26, 0.12, −0.02), is weak: its Kane energy 2|p|²/m is 0.13 eV, as a mean over polarisations. The first transition at that point whose mean Kane energy is 1 eV or more lies 0.22 eV higher. But absorption is strong just above that gap, so the transition across the least direct gap doesn't describe the edge.", "The polarisations' onsets lie close together: their spread, from where one reaches 1 per μm to where all do, is 0.07 eV.", "Up to 8 eV, the mean ε₂, smoothed by 0.1 eV, has peaks of 21 at 1.7 eV, 3.4 at 3.6 eV, 4.3 at 5.3 eV and 4.8 at 6.7 eV.", "Light of 589 nm lies above the direct gap, so the index there is the real part of a complex one, which we haven't tested and which can change fast with the wavelength. The mean index doesn't rise from 656 nm to 486, where it is 2.99 and 1.93, so it has no Abbe number.", "The mean indices, the absorption, its onsets and the efficiency are from n and k averaged over the three principal polarisations, whose permittivities are the eigenvalues of the complex tensor. The electronic permittivity is the mean of those eigenvalues in the static limit, and so needn't be the mean index squared. At 589 nm the three polarisations have indices of 1.36, 2.62 and 3.01, and coefficients 4πk/λ of 77, 8.2 and 17 per μm. The principal polarisations aren't all linear here, so their indices differ from those of linear ones, which give the birefringence. Where the polarisations differ much, a real film or powder can be far from their mean, depending on its grains' size and orientation. For the first polarisation, ε₁ is negative, and a flat face would reflect 71% of the light, so the coefficient says how fast light dies away inside the crystal, and not how much of a beam is absorbed. Strong transitions at lower photon energies push at least one polarisation's ε₁ near or below zero there. Local fields and those transitions' lifetimes would move and weaken that resonance, so the values at this wavelength are only rough.", "Sunlight (AM1.5G) offers 42.9 mA/cm² above the band gap of 1.14 eV, of which a film 500 nm thick on a mirror, with no reflection at its front, absorbs 30.4 by direct transitions. With only the radiative loss of a perfect absorber with that gap, a film's efficiency would be 23.5%. With so indirect a gap a real film also absorbs with a phonon's help, as silicon does, and could be far more efficient.", "The onsets share the error of HSE06's gap. In our one test on a compound with trivalent Cu, Ag or Au, the mixed-valent AgO, HSE06's gap was a few tenths of an eV narrower than the measured one. But that measurement is probably of its wider, direct gap, so the test may show no error. HSE06 often overstates other metals' gaps between d levels.", "The remaining notes are on the crystal's structure and ground state.", "Learned potentials relaxed some other structures of this formula and put them higher, and DFT didn't calculate them, so one may still be lower.", "In our tests on compounds of Rh, Ir, Pd, Pt or Au with oxygen or a halogen, so narrow a gap in r²SCAN+rVV10 was typically 45 to 65% narrower than HSE06's, which may itself be too wide."]}, "run_times": {"this_property": ["HSE06 single point with band energies (12 atoms, 48 k-points, bands at 9 k-points): 16 s on 32 vCPUs (AMD EPYC).", "r²SCAN+rVV10 single point with independent-particle optics (12 atoms, 120 k-points, 60-point k-mesh for the optics, 127 bands, k·p interpolation between the k-points): 46 s on 16 vCPUs (Intel Xeon).", "r²SCAN+rVV10 single point with independent-particle optics (12 atoms, 120 k-points, 1 k-point for the optics, 19 empty bands): 36 s on 16 vCPUs (Intel Xeon).", "Together these used 30 vCPU-minutes."]}}